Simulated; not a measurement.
{"formula": "CaAgPaS4", "space_group": "Imma", "property": "refractive index and optical absorption", "method": {"name": "r²SCAN+rVV10 by independent particles, moved to HSE06's gap, without excitons, local fields, phonons or spin–orbit coupling", "program": "dft", "known_error": "In our tests on 54 crystals with direct gaps over 1.2 eV, it missed the refractive index measured below the gap by 3% on average, while Abbe numbers were about a quarter too high, and absorption near the edge was often only half the measured."}, "notes": ["If p, d or f levels of Pa form a band edge, spin–orbit coupling mixes them, which can brighten a weak or forbidden transition, though not one that parity forbids. r²SCAN+rVV10 misplaces the f levels of Pa, so the transitions from or to them are unreliable.", "The onsets share the error of HSE06's gap. In our three tests on gaps that end in an empty f level, HSE06 without spin–orbit coupling lay 0 to 1.1 eV above the measured optical gap.", "The remaining notes are on the crystal's structure and ground state.", "Few compounds of Pa have been made, so a missing competing phase is likelier than usual.", "r²SCAN+rVV10 puts Cu's and Ag's filled d levels too high, so such a compound's gap is typically 0.6 to 1.1 eV too narrow, and can close.", "With spin–orbit coupling a gap in r²SCAN+rVV10 is usually too narrow, so it needn't be nearer the real one than the gap without."], "caution": "Some of these results are doubtful; see the notes after them.", "values": {"refractive_index_at_long_wavelengths": 2.43, "electronic_permittivity": 5.91, "refractive_index_at_589_nm": 2.63, "refractive_index_at_589_nm_by_polarisation": {"along a": 2.53, "along b": 2.64, "along c": 2.72}, "birefringence_at_long_wavelengths": 0.162, "birefringence_at_589_nm": 0.187, "abbe_number": 7.4, "onset_of_direct_absorption_at_1_per_μm_eV": 2.83, "onset_above_band_gap_eV": 0.1, "onset_of_direct_absorption_at_10_per_μm_eV": 3.03, "direct_absorption_at_589_nm_per_μm": 0, "efficiency_of_an_ideal_solar_cell_0.5_μm_thick_by_direct_absorption_percent": 6.5}, "structure": {"cell": {"a": 7.762, "b": 8.136, "c": 11.2}, "sites": [["Ag", "4e", 0, 0.25, 0.6397], ["Ca", "4c", 0.25, 0.25, 0.25], ["Pa", "4a", 0, 0, 0], ["S", "8h", 0, 0.0062, 0.2302], ["S", "8i", 0.2285, 0.25, 0.9982]], "relaxed_in": "r²SCAN+rVV10", "starting_structure": "a calculated one from the Alexandria database"}, "ground_state": {"method": "r²SCAN+rVV10", "program": "dft", "energy_above_hull_meV_per_atom": 40, "magnetic_order": "none"}, "notes_on_the_results": {"notes": ["Every transition is moved up by 0.93 eV, which makes the least direct gap 2.78 eV, as in HSE06. The band gap in HSE06 is 2.73 eV, and without phonons nothing is absorbed between the two.", "The transition across r²SCAN+rVV10's least direct gap, at Γ, is forbidden or nearly so: its Kane energy 2|p|²/m is under 0.01 eV. The first transition at that point whose mean Kane energy is 1 eV or more lies 1.32 eV higher.", "The polarisations' onsets lie close together: their spread, from where one reaches 1 per μm to where all do, is 0.06 eV.", "Up to 10 eV, the mean ε₂, smoothed by 0.1 eV, has 5 peaks, of which the lowest in energy and the most prominent are 5.0 at 3.3 eV, 6.5 at 5.4 eV, 5.5 at 6.4 eV and 5.8 at 9.0 eV.", "Sunlight (AM1.5G) offers 3.8 mA/cm² above the band gap of 2.73 eV, of which a film 500 nm thick on a mirror, with no reflection at its front, absorbs 2.9 by direct transitions. With only the radiative loss of a perfect absorber with that gap, a film's efficiency would be 6.5%.", "Spin–orbit coupling, which is left out, narrows the least direct gap by 0.13 eV, and may move the onsets by as much. The Abbe number would be lower, with the edge so near to blue light."]}, "run_times": {"this_property": ["HSE06 single point with band energies (14 atoms, 3×3×3 k-mesh, bands at 7 k-points): 2.4 min on 16 vCPUs (AMD EPYC).", "r²SCAN+rVV10 single point with independent-particle optics (14 atoms, 48 k-points, 165 bands, k·p interpolation between the k-points): 2.1 min on 4 vCPUs (Intel Xeon).", "r²SCAN+rVV10 single point with independent-particle optics (14 atoms, 48 k-points, 1 k-point for the optics, 59 empty bands): 56 s on 4 vCPUs (Intel Xeon).", "Together these used 50 vCPU-minutes."]}}